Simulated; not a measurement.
{"formula": "Pd2Au3In", "space_group": "Fddd", "property": "Mössbauer parameters", "of": {"nucleus": "197Au"}, "method": {"name": "r²SCAN", "program": "dft", "known_error": "Those of linear gold(I) were 11 to 38% too small, and those of square-planar gold(III) up to 1.9 mm/s off, most of all where the measured one is near zero."}, "notes": ["Spin–orbit coupling is left out, which can move the gradients at and beside Au and In. In our tests it moved some heavy elements' by next to nothing, and Bi's in Bi₂Se₃ by over half."], "caution": "Some of these results are doubtful; see the notes after them.", "values": {"sites": {"Au1": {"isomer_shift_mm_per_s": null, "quadrupole_splitting_mm_per_s": 1.2, "Vzz_1e21_V_per_m2": 11.1, "asymmetry": 0.34, "Vzz_axis": "along a (towards a neighbouring In)"}, "Au2": {"isomer_shift_mm_per_s": null, "quadrupole_splitting_mm_per_s": 0.55, "Vzz_1e21_V_per_m2": 4.87, "asymmetry": 0.65, "Vzz_axis": "at 61° to its shortest bond (to Au)"}}}, "structure": {"origin_choice": 2, "cell": {"a": 5.819, "b": 8.067, "c": 17.35}, "sites": [["Pd", "16g", 0.125, 0.125, 0.4571], ["Au", "8a", 0.125, 0.125, 0.125], ["Au", "16g", 0.125, 0.125, 0.2907], ["In", "8b", 0.125, 0.125, 0.625]], "relaxed_in": "r²SCAN", "starting_structure": "a calculated one from the Alexandria database"}, "ground_state": {"method": "r²SCAN", "program": "dft", "energy_above_hull_meV_per_atom": 44, "magnetic_order": "none"}, "notes_on_the_results": {"notes": ["The parameters are for atoms at rest. Velocities are for the γ ray of 77.3 keV. The splitting has the sign of eQVzz, for the ground level's tabulated quadrupole moment Q of +547 mb (Stone, IAEA, INDC(NDS)-0833, 2021). A site's number counts its element's sites in the structure's order.", "At Au1 the isomer shift comes out as +0.28 mm/s.", "At Au2 the isomer shift comes out as +0.09 mm/s.", "At Au2, a coarser mesh of k-points changes the quadrupole splitting by 0.04 mm/s.", "By Löwdin's projections in the DFT code, Au1's d orbitals hold 9.73 electrons, and dxy + dx²−y² − (dxz + dyz)/2 − dz² is +0.04, with z along the axis of Vzz; Au2's d orbitals hold 9.72 electrons, and dxy + dx²−y² − (dxz + dyz)/2 − dz² is +0.03, with z along the axis of Vzz. These counts move charge from anions to cations, so they compare only between sites with like neighbours, and to about 0.03 electron. A positive imbalance makes Vzz more positive, but uneven p orbitals, which aren't counted, often outweigh it.", "The isomer shift is against a source in Pt, from the density at the nucleus by a straight line that is fitted to the measured shifts of 12 sites. It misses those by nearly a fifth of their range, so the shift isn't given as a value."]}, "run_times": {"this_property": ["r²SCAN single point with electric field gradients (12 atoms, 1,008 k-points): 2.3 min on 4 vCPUs (Intel Xeon).", "r²SCAN single point with electric field gradients on a coarser k-mesh as a check (12 atoms, 432 k-points): 93 s on 4 vCPUs (Intel Xeon).", "r²SCAN single point (12 atoms, 432 k-points): 1.8 min on 4 vCPUs (Intel Xeon).", "Together these used 23 vCPU-minutes."]}}